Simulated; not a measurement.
{"material": "amorphous Y₀.₉Al₀.₁O₁.₅ on Si", "family": "amorphous insulators on silicon, germanium and other cubic channels", "design": {"channel": "Si", "host": "Y", "guest": "Al", "share": 0.1, "nitrogen": 0}, "what": "one cell of amorphous Y₀.₉Al₀.₁O₁.₅", "formula": "Al4Y36O60", "method": "Quenched from the melt with the learned potential PET-MAD, which also gave the vibrations, and relaxed with its cell in r²SCAN (our DFT code). The gap with vibrations is from one snapshot, so its difference from the gap at rest is noisy. A gap is at Γ. It passes over one filled level for every 20 anions, and up to as many empty ones that are spread over fewer than ten atoms. The optical permittivity is from r²SCAN in VASP.", "check_against_measurements": {"summary": "This method failed its check, against internal photoemission from one group on 12 channels and photoemission from seven groups on silicon. Between channels, a change in the insulator's conduction edge over the channel's valence edge was 0.68 eV off (root mean square), where 0.5 was allowed and predicting no change gives 0.70. A change of insulator was 0.69 eV off for electrons, against 0.64, and 0.87 for holes, against 0.92. Without silica, both were about twice as far off as predicting no change. Against internal photoemission, the conduction edges of insulators other than silica lay 0.5 eV too low on silicon, on average, and 0.5 eV too high on germanium. Barriers for holes were 0.7 eV too high on average, and Al₂O₃'s and HfO₂'s on silicon 0.9 to 2.3 eV too high. Nine of the alloy channels weren't compared, SiGe among them. The channel's gap, which the barrier for electrons subtracts, is unchecked, as are the density, the permittivity and the bonds.", "properties": {}}, "caveats": ["By our own rule, a cell is partly crystallised if its cations' strongest Bragg peak is over half a perfect crystal's. Glassy ones have 0.15 to 0.4 of it, and some lie between.", "The hybrid's gaps of these glasses can miss those of real films by about 2 eV either way. Silica's is 9.9 eV against a measured 8.9 (Afanas'ev and Stesmans, 2000)."], "quench_ps": 13.8, "partly_crystallised": false, "density_g_cm3": 4.813, "optical_permittivity_zz": 3.692, "gap_ev": {"r2scan": 4.178, "hse06": 5.183, "dielectric_dependent_pbe0": 6.108, "dielectric_dependent_pbe0_with_vibrations": 6.0}, "cations": {"Al": {"anions_around": 4.0, "median_bond_angstrom": 1.773}, "Y": {"anions_around": 6.028, "median_bond_angstrom": 2.287}}, "largest_force_left_ev_angstrom": 0.045, "structure_from_learned_potential": {"lattice_angstrom": [[11.417, 0.0, 0.0], [0.0, 11.417, 0.0], [0.0, 0.0, 11.417]], "sites_fractional": [["O", 0.2636, 0.073, 0.6558], ["Y", 0.952, 0.9281, 0.7551], ["Y", 0.1992, 0.6925, 0.6155], ["Y", 0.7173, 0.5173, 0.1342], ["O", 0.3682, 0.21, 0.1323], ["O", 0.3232, 0.4521, 0.2024], ["O", 0.3105, 0.9178, 0.1771], ["Y", 0.9747, 0.0474, 0.2554], ["Y", 0.3784, 0.8302, 0.8595], ["Y", 0.1747, 0.562, 0.3283], ["O", 0.9597, 0.3104, 0.5733], ["O", 0.0599, 0.8471, 0.6023], ["Y", 0.1689, 0.9434, 0.0469], ["Y", 0.4408, 0.0543, 0.1982], ["O", 0.1768, 0.3856, 0.6939], ["O", 0.6099, 0.3727, 0.2147], ["O", 0.1114, 0.1093, 0.1473], ["O", 0.8616, 0.5214, 0.2659], ["Y", 0.9267, 0.717, 0.234], ["O", 0.1109, 0.9951, 0.3914], ["Y", 0.7351, 0.2123, 0.1672], ["Al", 0.0152, 0.9554, 0.5023], ["O", 0.7878, 0.4898, 0.7707], ["O", 0.6188, 0.2243, 0.0064], ["O", 0.4504, 0.3541, 0.411], ["Y", 0.9903, 0.4523, 0.1173], ["O", 0.971, 0.0643, 0.6065], ["Y", 0.0481, 0.6686, 0.9549], ["O", 0.5369, 0.9728, 0.0515], ["Y", 0.4819, 0.5588, 0.8414], ["O", 0.5163, 0.9322, 0.7673], ["O", 0.2612, 0.5507, 0.4986], ["Y", 0.7707, 0.681, 0.828], ["O", 0.3537, 0.4703, 0.9584], ["O", 0.0721, 0.3955, 0.2952], ["O", 0.6121, 0.8392, 0.491], ["O", 0.4813, 0.4082, 0.7035], ["Y", 0.5887, 0.7925, 0.0969], ["O", 0.9068, 0.2637, 0.8111], ["O", 0.6486, 0.229, 0.7557], ["O", 0.8365, 0.3479, 0.0603], ["Y", 0.6694, 0.9255, 0.6568], ["Y", 0.9974, 0.181, 0.969], ["O", 0.8766, 0.6227, 0.0543], ["Y", 0.4768, 0.3511, 0.0695], ["O", 0.0493, 0.4892, 0.8981], ["Al", 0.2886, 0.1049, 0.8065], ["O", 0.614, 0.4773, 0.9635], ["O", 0.3771, 0.0417, 0.3948], ["Al", 0.3332, 0.1174, 0.5225], ["O", 0.0481, 0.6929, 0.3883], ["O", 0.0042, 0.868, 0.1414], ["Y", 0.5886, 0.0677, 0.8943], ["O", 0.107, 0.6107, 0.1401], ["O", 0.7586, 0.8405, 0.203], ["O", 0.4579, 0.1933, 0.5852], ["O", 0.6172, 0.095, 0.2825], ["O", 0.5751, 0.6249, 0.1931], ["O", 0.8939, 0.9008, 0.4171], ["Y", 0.2636, 0.8742, 0.3569], ["O", 0.8573, 0.0857, 0.0884], ["O", 0.2353, 0.2355, 0.4896], ["O", 0.8479, 0.5335, 0.5329], ["O", 0.3188, 0.8046, 0.5206], ["O", 0.7748, 0.0202, 0.7951], ["Y", 0.2084, 0.2742, 0.2159], ["Y", 0.3098, 0.6318, 0.0926], ["Y", 0.9718, 0.4524, 0.71], ["Y", 0.4834, 0.7254, 0.5736], ["O", 0.1621, 0.1915, 0.8372], ["Y", 0.7406, 0.343, 0.8905], ["Y", 0.8523, 0.9054, 0.0202], ["O", 0.0287, 0.6295, 0.6813], ["Y", 0.3359, 0.3908, 0.5584], ["O", 0.8686, 0.2039, 0.3114], ["Y", 0.5821, 0.2199, 0.4334], ["O", 0.0159, 0.9987, 0.9226], ["O", 0.6058, 0.6528, 0.72], ["Y", 0.7093, 0.9432, 0.3725], ["Y", 0.4722, 0.5216, 0.3189], ["O", 0.7001, 0.0693, 0.5301], ["Y", 0.2032, 0.377, 0.8859], ["O", 0.1169, 0.3213, 0.0532], ["O", 0.3527, 0.6816, 0.7354], ["O", 0.9278, 0.7868, 0.8801], ["O", 0.3226, 0.682, 0.2784], ["O", 0.2878, 0.9892, 0.9025], ["O", 0.8142, 0.7999, 0.6743], ["Y", 0.9212, 0.7079, 0.5411], ["O", 0.4202, 0.1868, 0.8304], ["O", 0.2149, 0.7612, 0.9685], ["O", 0.6995, 0.8024, 0.9521], ["Y", 0.8118, 0.1875, 0.6415], ["Y", 0.1113, 0.2086, 0.6364], ["Al", 0.5027, 0.2553, 0.7196], ["O", 0.4553, 0.7051, 0.9793], ["Y", 0.8937, 0.379, 0.4047], ["O", 0.7189, 0.3227, 0.514], ["O", 0.5419, 0.5731, 0.488], ["Y", 0.6726, 0.4923, 0.6009]]}, "structure_after_r2scan": {"lattice_angstrom": [[11.3, 0.14, 0.023], [0.14, 11.623, -0.19], [0.023, -0.19, 11.218]], "sites_fractional": [["O", 0.2669, 0.0721, 0.6456], ["Y", 0.95, 0.9291, 0.7609], ["Y", 0.2053, 0.6959, 0.6227], ["Y", 0.7166, 0.5172, 0.1322], ["O", 0.3717, 0.2138, 0.1396], ["O", 0.3232, 0.4568, 0.2062], ["O", 0.3184, 0.9063, 0.1702], ["Y", 0.9767, 0.0484, 0.2592], ["Y", 0.3912, 0.833, 0.8748], ["Y", 0.171, 0.5627, 0.3273], ["O", 0.9645, 0.3115, 0.5637], ["O", 0.0586, 0.8434, 0.605], ["Y", 0.1651, 0.9387, 0.046], ["Y", 0.4377, 0.0526, 0.1911], ["O", 0.1754, 0.3749, 0.6933], ["O", 0.6166, 0.3748, 0.22], ["O", 0.1181, 0.1072, 0.1548], ["O", 0.8631, 0.5282, 0.2601], ["Y", 0.9282, 0.7207, 0.2268], ["O", 0.1142, 0.9873, 0.3953], ["Y", 0.737, 0.2155, 0.1667], ["Al", 0.0145, 0.9487, 0.5032], ["O", 0.7881, 0.4818, 0.7733], ["O", 0.6165, 0.2218, 0.0071], ["O", 0.454, 0.3716, 0.4145], ["Y", 0.9921, 0.4556, 0.1054], ["O", 0.9667, 0.0611, 0.608], ["Y", 0.0501, 0.6641, 0.9353], ["O", 0.5287, 0.9637, 0.0382], ["Y", 0.48, 0.5557, 0.8451], ["O", 0.5175, 0.9196, 0.7536], ["O", 0.2518, 0.5477, 0.5029], ["Y", 0.7743, 0.6784, 0.8325], ["O", 0.3491, 0.4703, 0.9601], ["O", 0.0713, 0.4011, 0.2932], ["O", 0.616, 0.8518, 0.494], ["O", 0.481, 0.4047, 0.703], ["Y", 0.583, 0.7899, 0.1072], ["O", 0.9075, 0.2567, 0.8028], ["O", 0.6483, 0.218, 0.7496], ["O", 0.8411, 0.3415, 0.056], ["Y", 0.6781, 0.9427, 0.6551], ["Y", 0.9961, 0.1803, 0.9689], ["O", 0.8737, 0.614, 0.0372], ["Y", 0.4735, 0.3566, 0.0801], ["O", 0.0532, 0.479, 0.8999], ["Al", 0.2879, 0.0993, 0.8008], ["O", 0.608, 0.4667, 0.9673], ["O", 0.381, 0.0338, 0.3876], ["Al", 0.3357, 0.117, 0.5133], ["O", 0.039, 0.6915, 0.3871], ["O", 0.0006, 0.8745, 0.1438], ["Y", 0.5827, 0.0701, 0.8941], ["O", 0.102, 0.6151, 0.1356], ["O", 0.7545, 0.8425, 0.201], ["O", 0.4566, 0.1985, 0.574], ["O", 0.6147, 0.0993, 0.2739], ["O", 0.5762, 0.6263, 0.2001], ["O", 0.8918, 0.9031, 0.416], ["Y", 0.2719, 0.8713, 0.3567], ["O", 0.8609, 0.0863, 0.0944], ["O", 0.2352, 0.2316, 0.4752], ["O", 0.8547, 0.5336, 0.5411], ["O", 0.323, 0.7974, 0.5219], ["O", 0.767, 0.0053, 0.8293], ["Y", 0.2051, 0.2718, 0.2227], ["Y", 0.3038, 0.6321, 0.0918], ["Y", 0.9747, 0.4514, 0.7088], ["Y", 0.4939, 0.7458, 0.5933], ["O", 0.1589, 0.1848, 0.8319], ["Y", 0.7386, 0.3362, 0.8866], ["Y", 0.8401, 0.9107, 0.0199], ["O", 0.0303, 0.6324, 0.7027], ["Y", 0.3286, 0.3874, 0.5579], ["O", 0.8684, 0.2088, 0.3164], ["Y", 0.5833, 0.234, 0.4228], ["O", 0.0193, 0.9998, 0.9238], ["O", 0.6081, 0.6452, 0.7309], ["Y", 0.7076, 0.9504, 0.3699], ["Y", 0.4676, 0.5391, 0.3298], ["O", 0.7018, 0.0801, 0.5238], ["Y", 0.2079, 0.3647, 0.8867], ["O", 0.1185, 0.3141, 0.0533], ["O", 0.3583, 0.6887, 0.7423], ["O", 0.9269, 0.792, 0.8853], ["O", 0.318, 0.6822, 0.2821], ["O", 0.2899, 0.9899, 0.9008], ["O", 0.8106, 0.8036, 0.6759], ["Y", 0.922, 0.7061, 0.5473], ["O", 0.4154, 0.1867, 0.8236], ["O", 0.2124, 0.7603, 0.9632], ["O", 0.6943, 0.7885, 0.9609], ["Y", 0.8155, 0.2004, 0.6235], ["Y", 0.1093, 0.202, 0.6313], ["Al", 0.5017, 0.2538, 0.7147], ["O", 0.4545, 0.6979, 0.9883], ["Y", 0.8954, 0.3871, 0.3981], ["O", 0.7194, 0.3312, 0.5101], ["O", 0.5489, 0.5939, 0.4937], ["Y", 0.6706, 0.4981, 0.6024]]}, "run_times": ["r²SCAN and HSE06 on the channel's crystal in our DFT code (8 atoms): 26 s on 16 vCPUs (Intel Xeon).", "melt, quench and vibrations of the glass with PET-MAD, 6 runs (100 atoms): 1,407 to 1,757 s each on 4 vCPUs (AMD EPYC).", "r²SCAN relaxation of the glass in our DFT code, 6 runs (100 atoms): 154 to 314 s each on 16 vCPUs (AMD EPYC).", "levels of the glass in our DFT code, once with HSE06 and twice with dielectric-dependent PBE0, 6 runs (100 atoms): 286 to 358 s each on 16 vCPUs (AMD EPYC, Intel Xeon).", "melt and quench of the insulator on the channel with PET-MAD, 10 runs (214 atoms): 982 to 1,627 s each on 16 vCPUs (AMD EPYC).", "r²SCAN relaxation of the stack in our DFT code, 10 runs (214 atoms): 129 to 300 s each on 16 vCPUs (AMD EPYC, Intel Xeon)."]}